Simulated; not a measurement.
{"material": "P6₃/mmc C(0001) on I4₁md TaAs(001)", "family": "joints between two conductors", "design": {"substrate": "TaAs", "film": "C P6_3/mmc", "fit": 1}, "method": "One abrupt interface between two stoichiometric slabs in vacuum, at 0 K, with the film strained to the substrate. Indices are on the axes of each space group's standard setting. Each crystal was relaxed beforehand in r²SCAN+rVV10 in VASP. The learned potential PET-MAD ranked its faces and endings, and with D3 chose the arrangement, and but for magnetic metals and some other magnets set the film's thinning and inner displacements and each slab's far face, which DFT holds as they are. On earlier builds of our DFT code (PAW, 480 eV, dipole correction), r²SCAN+rVV10 first relaxed up to 6 Å on each side of the interface, and the same atoms of each slab alone, for up to three pairs of endings. The reported pair is the one that then had the highest work of separation less the cost of its two cuts, which is the potential's less what the bare slabs gain in DFT. The (001) of TaAs is cut with its metal outermost. Wherever its bare slab's outer plane isn't yet wholly of As, the method starts that slab again with its outer bilayer slid and turned over, so that each Ta lies over an atom of As in the next bilayer, and each As over one of Ta. The film is then joined to the substrate again. PET-MAD, with D3, tries 48 placings of the two relaxed slabs as rigid bodies, and r²SCAN+rVV10 relaxes the best. That cell ends 0.90 J/m² below the first, so it's reported, and its positions from the learned potential are that placing's. In the reported joined cell, TaAs's outer plane is wholly of As. The other bare slab is the search's own, and may not be its lowest.", "check_against_measurements": {"summary": "The works were compared with published values for 30 pairs. The 6 pairs of solid elements, whose values rest on estimated surface energies, were 0.27 J/m² off (root mean square), but the 24 of a metal on a carbide, nitride or boride, mostly measured as liquid drops and then raised by 28% (the median by which the solid metals' calculated surface energies exceed their liquids' measured surface tensions), were 1.3 J/m² too high on average, and their differences hardly beat predicting none (1.15 against 1.26 J/m²). The work functions of 41 faces, nearly all of elements, were 0.31 eV off, and 0.11 eV too low on average. Works between other compounds, and the distance, are unchecked. About a fifth of the library was added after this comparison: most of its magnets, ordered alloys and semimetals, every crystal of over 24 atoms, and those with Pr, Nd or a noble gas.", "properties": {"work of separation": {"bar": "missed, with an error in a change of 1.18 J/m², against a bar of 0.45 and 1.44 for predicting no change", "least_change_taken_as_resolved": "1.45 J/m²"}, "contact potential": {"bar": "missed, with an error in a change of 0.41 eV, against a bar of 0.30 and 0.82 for predicting no change", "least_change_taken_as_resolved": "0.45 eV"}}}, "warnings": ["Nothing tests how far the two crystals would react in time, or whether this interface could be grown. Other faces, endings or oxygen contents can give very different values."], "caution": "Some of these results are doubtful; see the notes after them.", "substrate": {"formula": "TaAs", "space_group": "I4_1md", "lattice_lengths_A": [3.437, 3.437, 11.67], "face": "(001)", "cells_in_the_ending": 1, "outer_planes_before_relaxing": "Ta, As at 1.0 Å, Ta at 2.9 Å", "on_the_relaxed_bare_face": "each element's outermost atom lies at a depth of 0.0 Å for As and 1.1 Å for Ta", "bare_work_function_eV": 4.33}, "film": {"formula": "C", "space_group": "P6_3/mmc", "lattice_lengths_A": [2.456, 2.456, 6.64], "face": "(0001)", "cells_in_the_ending": 1, "outer_planes_before_relaxing": "C₂, C₂ at 3.3 Å", "note": "The lattice lengths are the unstrained crystal's, and the bare levels the strained film's.", "bare_work_function_eV": 4.25}, "fit": "16 cells of C(0001) on 7 of TaAs(001), with [11-20] along [1-10], in 82.7 Å² and 184 atoms; the film is strained by +0.0% and −1.0% in the plane and +0.3% along its normal", "values": {"work_of_separation_J_per_m2": 0.39, "shortest_distance_across_A": 3.4, "contact_potential_eV": -0.08}, "standard_errors": {"contact_potential_eV": 0.1}, "definitions": {"work_of_separation_J_per_m2": "The energy to part the interface into two relaxed slabs, with the film still strained.", "shortest_distance_across_A": "The shortest distance between an atom of the substrate and one of the film.", "contact_potential_eV": "The film's work function less the substrate's, on the bare faces that join.", "standard_errors": "Rough allowances for a field in a slab, charge in r²SCAN's bands or a semimetal's gap on the k-mesh. They aren't statistical, and leave out the method's own error."}, "search": ["the learned potential PET-MAD, with D3's dispersion, relaxed 32 placings, and has a work of separation of 1.25 J/m² for the first joined cell, against its own bare slabs", "TaAs ends, before relaxing and in one cell of its face, in Ta, As at 1.0 Å, Ta at 2.9 Å", "C ends, before relaxing and in one cell of its face, in C₂, C₂ at 3.3 Å"], "other_endings": [], "bonding": "shortest distance across 3.40 Å (C–As, the film's atom first); contacts within 1.17 times their covalent radii and 0.7 Å of both atoms' shortest: none", "structure": {"cell_A": [[3.437, 3.437, 0.0], [-13.75, 10.312, 0.0], [0.0, 0.0, 38.4]], "symbols": "As Ta As Ta As Ta As Ta As Ta As Ta As Ta As Ta As Ta As Ta As Ta As Ta As Ta As Ta As Ta As Ta As Ta As Ta As Ta As Ta As Ta As Ta As Ta As Ta As Ta As Ta As Ta As Ta C C C C C C C C C C C C C C C C C C C C C C C C C C C C C C C C C C C C C C C C C C C C C C C C C C C C C C C C C C C C C C C C C C C C C C C C C C C C C C C C C C C C C C C C C C C C C C C C C C C C C C C C C C C C C C C C C C C C C C C C C C C C C C C C", "substrate_atoms": 56, "positions_from_the_learned_potential_A": [[-10.31, 12.02, 7.59], [-12.02, 10.3, 8.55], [-10.31, 10.31, 10.55], [-8.59, 12.03, 11.54], [-8.59, 10.31, 13.44], [-10.31, 8.59, 14.42], [0.0, 5.16, 17.23], [-5.15, 6.87, 16.16], [-6.87, 8.58, 7.59], [-8.59, 6.86, 8.55], [-6.87, 6.87, 10.55], [-5.15, 8.59, 11.54], [-5.15, 6.87, 13.44], [-6.87, 5.16, 14.42], [-3.43, 5.16, 17.23], [-8.59, 10.31, 16.16], [-10.31, 8.58, 7.59], [-8.59, 10.3, 8.55], [-6.87, 10.31, 10.55], [-8.59, 8.59, 11.54], [-8.59, 6.87, 13.44], [-6.87, 8.59, 14.42], [-6.87, 5.15, 17.23], [-1.72, 3.44, 16.16], [-3.43, 5.15, 7.59], [-1.71, 6.86, 8.55], [-3.43, 3.44, 10.55], [-1.72, 5.15, 11.54], [-1.72, 3.44, 13.44], [0.0, 5.15, 14.42], [0.0, 1.72, 17.23], [-8.59, 6.87, 16.16], [-3.43, 8.58, 7.59], [-5.15, 6.86, 8.55], [-3.43, 6.87, 10.55], [-5.15, 5.15, 11.54], [-1.72, 6.87, 13.44], [-3.43, 5.15, 14.42], [-6.87, 8.59, 17.23], [-1.72, 6.87, 16.16], [0.0, 1.71, 7.59], [1.73, 3.43, 8.55], [-13.75, 10.31, 10.55], [-12.03, 12.03, 11.54], [-12.03, 10.31, 13.44], [-10.31, 12.03, 14.42], [-10.31, 8.59, 17.23], [1.72, 3.44, 16.16], [0.0, 5.15, 7.59], [-1.71, 3.43, 8.55], [0.0, 3.44, 10.55], [-1.72, 1.72, 11.54], [1.72, 3.44, 13.44], [0.0, 1.72, 14.42], [-10.31, 12.03, 17.23], [-12.03, 10.31, 16.16], [-11.57, 8.87, 30.81], [-7.13, 11.31, 30.81], [-11.55, 8.88, 27.29], [-8.47, 10.95, 27.29], [-11.59, 8.89, 23.9], [-7.15, 11.32, 23.9], [-11.53, 8.86, 20.51], [-8.46, 10.93, 20.51], [-9.2, 8.23, 30.81], [-8.2, 7.23, 30.81], [-9.19, 8.23, 27.29], [-6.11, 10.31, 27.29], [-9.23, 8.24, 23.9], [-8.22, 7.25, 23.9], [-9.17, 8.21, 20.51], [-6.09, 10.29, 20.51], [-9.85, 10.59, 30.81], [-8.85, 9.59, 30.81], [-9.83, 10.59, 27.29], [-10.19, 9.23, 27.29], [-9.87, 10.61, 23.9], [-8.87, 9.6, 23.9], [-9.82, 10.58, 20.51], [-10.17, 9.22, 20.51], [-7.48, 9.95, 30.81], [-6.48, 8.95, 30.81], [-7.47, 9.95, 27.29], [-7.82, 8.59, 27.29], [-7.51, 9.96, 23.9], [-6.5, 8.96, 23.9], [-7.45, 9.93, 20.51], [-7.81, 8.57, 20.51], [-5.12, 9.3, 30.81], [-4.12, 8.3, 30.81], [-5.1, 9.31, 27.29], [-5.46, 7.94, 27.29], [-5.14, 9.32, 23.9], [-4.14, 8.32, 23.9], [-5.09, 9.29, 20.51], [-5.44, 7.93, 20.51], [-6.2, 5.22, 30.81], [-5.19, 4.22, 30.81], [-6.18, 5.22, 27.29], [-3.1, 7.3, 27.29], [-6.22, 5.24, 23.9], [-5.21, 4.24, 23.9], [-6.16, 5.21, 20.51], [-3.08, 7.28, 20.51], [-3.83, 4.58, 30.81], [-2.83, 3.58, 30.81], [-3.82, 4.58, 27.29], [-4.17, 3.22, 27.29], [-3.85, 4.6, 23.9], [-2.85, 3.59, 23.9], [-3.8, 4.56, 20.51], [-4.16, 3.2, 20.51], [-6.84, 7.58, 30.81], [-5.84, 6.58, 30.81], [-6.82, 7.59, 27.29], [-7.18, 6.22, 27.29], [-6.86, 7.6, 23.9], [-5.86, 6.6, 23.9], [-6.81, 7.57, 20.51], [-7.16, 6.21, 20.51], [-4.48, 6.94, 30.81], [-3.48, 5.94, 30.81], [-4.46, 6.94, 27.29], [-4.82, 5.58, 27.29], [-4.5, 6.96, 23.9], [-3.49, 5.96, 23.9], [-4.44, 6.92, 20.51], [-4.8, 5.56, 20.51], [-2.11, 6.29, 30.81], [-1.11, 5.29, 30.81], [-2.1, 6.3, 27.29], [-2.45, 4.94, 27.29], [-2.13, 6.31, 23.9], [-1.13, 5.31, 23.9], [-2.08, 6.28, 20.51], [-2.44, 4.92, 20.51], [0.25, 5.65, 30.81], [1.25, 4.65, 30.81], [0.27, 5.65, 27.29], [-0.09, 4.29, 27.29], [0.23, 5.67, 23.9], [1.23, 4.67, 23.9], [0.28, 5.63, 20.51], [-0.08, 4.27, 20.51], [-0.82, 1.57, 30.81], [0.18, 0.57, 30.81], [-0.81, 1.57, 27.29], [2.27, 3.65, 27.29], [-0.85, 1.59, 23.9], [0.15, 0.58, 23.9], [-0.79, 1.55, 20.51], [2.29, 3.63, 20.51], [-1.47, 3.93, 30.81], [-0.47, 2.93, 30.81], [-1.45, 3.93, 27.29], [-1.81, 2.57, 27.29], [-1.49, 3.95, 23.9], [-0.49, 2.95, 23.9], [-1.44, 3.91, 20.51], [-1.8, 2.55, 20.51], [0.89, 3.29, 30.81], [1.9, 2.29, 30.81], [0.91, 3.29, 27.29], [0.55, 1.93, 27.29], [0.87, 3.3, 23.9], [1.87, 2.3, 23.9], [0.92, 3.27, 20.51], [0.57, 1.91, 20.51], [-10.49, 12.95, 30.81], [-9.49, 11.95, 30.81], [-10.48, 12.96, 27.29], [-10.83, 11.6, 27.29], [-10.52, 12.97, 23.9], [-9.51, 11.97, 23.9], [-10.46, 12.94, 20.51], [-10.82, 11.58, 20.51], [-12.21, 11.24, 30.81], [-11.21, 10.24, 30.81], [-12.19, 11.24, 27.29], [-12.55, 9.88, 27.29], [-12.24, 11.25, 23.9], [-11.23, 10.25, 23.9], [-12.18, 11.22, 20.51], [-12.54, 9.86, 20.51]], "relaxed_positions_A": [[-10.31, 12.02, 7.59], [-12.02, 10.3, 8.55], [-10.31, 10.31, 10.55], [-8.59, 12.03, 11.54], [-8.59, 10.31, 13.44], [-10.31, 8.59, 14.41], [0.0, 5.16, 17.22], [-5.15, 6.87, 16.16], [-6.87, 8.58, 7.59], [-8.59, 6.86, 8.55], [-6.87, 6.87, 10.55], [-5.15, 8.59, 11.54], [-5.15, 6.87, 13.44], [-6.87, 5.16, 14.41], [-3.43, 5.16, 17.22], [-8.59, 10.31, 16.16], [-10.31, 8.58, 7.59], [-8.59, 10.3, 8.55], [-6.87, 10.31, 10.55], [-8.59, 8.59, 11.54], [-8.59, 6.87, 13.44], [-6.87, 8.59, 14.41], [-6.87, 5.16, 17.22], [-1.72, 3.44, 16.16], [-3.43, 5.15, 7.59], [-1.71, 6.86, 8.55], [-3.43, 3.44, 10.55], [-1.72, 5.15, 11.54], [-1.72, 3.44, 13.44], [0.0, 5.15, 14.41], [0.0, 1.72, 17.22], [-8.59, 6.87, 16.16], [-3.43, 8.58, 7.59], [-5.15, 6.86, 8.55], [-3.43, 6.87, 10.55], [-5.15, 5.15, 11.54], [-1.72, 6.87, 13.44], [-3.43, 5.15, 14.41], [-6.87, 8.59, 17.22], [-1.71, 6.87, 16.16], [0.0, 1.71, 7.59], [1.73, 3.43, 8.55], [-13.75, 10.31, 10.55], [-12.03, 12.03, 11.54], [-12.03, 10.31, 13.44], [-10.31, 12.03, 14.41], [-10.31, 8.59, 17.22], [1.72, 3.44, 16.16], [0.0, 5.15, 7.59], [-1.71, 3.43, 8.55], [0.0, 3.44, 10.55], [-1.72, 1.72, 11.54], [1.72, 3.44, 13.44], [0.0, 1.72, 14.41], [-10.31, 12.03, 17.22], [-12.03, 10.31, 16.16], [-11.54, 8.86, 30.76], [-7.1, 11.3, 30.76], [-11.52, 8.87, 27.25], [-8.44, 10.94, 27.25], [-11.6, 8.88, 23.9], [-7.16, 11.32, 23.9], [-11.53, 8.85, 20.56], [-8.45, 10.92, 20.55], [-9.18, 8.22, 30.76], [-8.18, 7.22, 30.76], [-9.16, 8.22, 27.25], [-6.08, 10.3, 27.25], [-9.23, 8.24, 23.9], [-8.23, 7.24, 23.9], [-9.17, 8.21, 20.55], [-6.09, 10.28, 20.54], [-9.82, 10.58, 30.76], [-8.82, 9.58, 30.76], [-9.8, 10.58, 27.25], [-10.16, 9.22, 27.25], [-9.88, 10.6, 23.9], [-8.88, 9.6, 23.9], [-9.81, 10.57, 20.56], [-10.17, 9.21, 20.56], [-7.46, 9.94, 30.76], [-6.46, 8.94, 30.76], [-7.44, 9.94, 27.25], [-7.8, 8.58, 27.25], [-7.52, 9.96, 23.9], [-6.51, 8.96, 23.9], [-7.45, 9.92, 20.55], [-7.8, 8.56, 20.55], [-5.1, 9.29, 30.76], [-4.09, 8.29, 30.76], [-5.08, 9.3, 27.25], [-5.44, 7.93, 27.25], [-5.15, 9.31, 23.9], [-4.15, 8.31, 23.9], [-5.08, 9.28, 20.55], [-5.44, 7.92, 20.55], [-6.17, 5.21, 30.76], [-5.17, 4.21, 30.76], [-6.15, 5.21, 27.25], [-3.07, 7.29, 27.25], [-6.23, 5.23, 23.9], [-5.22, 4.23, 23.9], [-6.16, 5.19, 20.56], [-3.08, 7.27, 20.56], [-3.81, 4.57, 30.76], [-2.81, 3.57, 30.76], [-3.79, 4.57, 27.25], [-4.15, 3.21, 27.25], [-3.86, 4.59, 23.9], [-2.85, 3.59, 23.9], [-3.8, 4.55, 20.57], [-4.16, 3.19, 20.57], [-6.81, 7.57, 30.76], [-5.81, 6.57, 30.76], [-6.8, 7.58, 27.25], [-7.15, 6.21, 27.25], [-6.87, 7.6, 23.9], [-5.87, 6.6, 23.9], [-6.8, 7.56, 20.55], [-7.16, 6.2, 20.55], [-4.45, 6.93, 30.76], [-3.45, 5.93, 30.76], [-4.43, 6.93, 27.25], [-4.79, 5.57, 27.25], [-4.51, 6.95, 23.9], [-3.5, 5.95, 23.9], [-4.44, 6.91, 20.55], [-4.8, 5.55, 20.56], [-2.09, 6.28, 30.76], [-1.09, 5.28, 30.76], [-2.07, 6.29, 27.25], [-2.43, 4.93, 27.25], [-2.14, 6.31, 23.9], [-1.14, 5.31, 23.91], [-2.08, 6.27, 20.56], [-2.44, 4.91, 20.57], [0.28, 5.64, 30.76], [1.28, 4.64, 30.76], [0.29, 5.64, 27.25], [-0.06, 4.28, 27.25], [0.22, 5.66, 23.9], [1.23, 4.66, 23.91], [0.29, 5.63, 20.58], [-0.07, 4.27, 20.59], [-0.8, 1.56, 30.76], [0.2, 0.56, 30.76], [-0.78, 1.56, 27.25], [2.3, 3.64, 27.25], [-0.85, 1.59, 23.91], [0.15, 0.58, 23.9], [-0.78, 1.55, 20.58], [2.3, 3.63, 20.58], [-1.44, 3.92, 30.76], [-0.44, 2.92, 30.76], [-1.43, 3.92, 27.25], [-1.78, 2.56, 27.25], [-1.5, 3.95, 23.9], [-0.49, 2.95, 23.91], [-1.43, 3.91, 20.57], [-1.79, 2.55, 20.58], [0.92, 3.28, 30.76], [1.92, 2.28, 30.76], [0.94, 3.28, 27.25], [0.58, 1.92, 27.25], [0.87, 3.3, 23.91], [1.87, 2.3, 23.9], [0.94, 3.27, 20.58], [0.58, 1.91, 20.58], [-10.47, 12.94, 30.76], [-9.47, 11.94, 30.76], [-10.45, 12.95, 27.25], [-10.81, 11.59, 27.25], [-10.52, 12.97, 23.9], [-9.52, 11.96, 23.9], [-10.45, 12.93, 20.58], [-10.81, 11.57, 20.58], [-12.19, 11.23, 30.76], [-11.18, 10.23, 30.76], [-12.17, 11.23, 27.25], [-12.52, 9.87, 27.25], [-12.24, 11.25, 23.9], [-11.24, 10.25, 23.9], [-12.17, 11.21, 20.57], [-12.53, 9.85, 20.57]], "largest_force_eV_per_A": 0.15}, "notes_on_the_results": {"warnings": ["TaAs has few states at its Fermi level, which its faces, strain or doping can therefore move, and it's calculated without spin–orbit coupling.", "C has few states at its Fermi level, which its faces, strain or doping can therefore move, and it's calculated without spin–orbit coupling. On this k-mesh its slab shows a gap of 0.20 eV, within which that level is unsure, and the standard errors allow half of it.", "The joined cell has rearranged, moving an atom of Ta in TaAs by 2.1 Å, and another search could end elsewhere.", "Alone, the slab of TaAs has rearranged, moving an atom of Ta by 2.1 Å, much as in the joined cell. Its bare levels are that slab's, and the work is measured against it.", "The new slab is one more start, and not a search of the face's reconstructions, and the second joined cell is one more placing. A lower joined cell would have a higher work, and could have another line-up and dipole. The comparison with measurements had each search's own bare slabs and joined cell, so it doesn't test a work that is found this way."]}, "run_times": ["structure search with the learned potential PET-MAD and D3 (184 atoms): 642 s on 16 vCPUs (AMD EPYC).", "r²SCAN+rVV10 relaxation of a slab in our DFT code, 4 runs (56 to 184 atoms): 288 to 2,108 s each on 16 vCPUs (Intel Xeon).", "r²SCAN+rVV10 single point of a slab in our DFT code (184 atoms): 548 s on 60 vCPUs (Intel Xeon).", "r²SCAN+rVV10 single point of a slab in our DFT code, 2 runs (56 to 128 atoms): 319 to 375 s each on 16 vCPUs (Intel Xeon).", "r²SCAN+rVV10 single point of a slab in our DFT code, 2 runs (184 atoms): 275 to 305 s each on 32 vCPUs (AMD EPYC, Intel Xeon).", "r²SCAN+rVV10 single point of a slab in our DFT code, 3 runs (56 to 128 atoms): 58 to 306 s each on 16 vCPUs (AMD EPYC, Intel Xeon).", "r²SCAN+rVV10 relaxation of a slab in our DFT code (56 atoms): 154 s on 8 vCPUs (Intel Xeon).", "search of a film's placings with the learned potential PET-MAD and D3 (184 atoms): 143 s on 16 vCPUs (Intel Xeon).", "r²SCAN+rVV10 relaxation of a slab in our DFT code (184 atoms): 411 s on 16 vCPUs (AMD EPYC)."]}